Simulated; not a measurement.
{"formula": "Au10Ga2Bi", "space_group": "P-1", "property": "relaxed structure and formation energy", "method": {"name": "r²SCAN", "program": "dft", "known_error": "On alloys and other crystals with few anions or none in our tests, it missed measured formation enthalpies by 0.05 eV per atom and volumes by 1.5% on average. Its competing phases and elements may have used any of our builds. Put on one zero, their energies agreed within 0.13 meV per atom in nine of ten, but about one magnetic run in fifty ended in another state."}, "notes": ["A learned potential took the relaxation's first steps, and DFT finished it. No distortion of lower symmetry was looked for, except any that an order of spins or orbitals brings, so the crystal may be unstable against one.", "The values with spin–orbit coupling rest on a further run, with no atom moved. All the others leave it out.", "The hull is built from a list of measured and predicted phases of these elements, in the same method. Most of those were relaxed by a learned potential and then loosely by DFT, which in a few left the potential's cell as it was.", "In our tests the cohesive energies of 22 transition metals missed by 0.4 eV per atom on average, and a compound carries its elements' errors in proportion.", "Without spin–orbit coupling, which lowers free atoms of Tl, Pb, Bi and Po, the cohesive energy is too high.", "The states at the Fermi level are averaged over about 0.1 eV.", "A label such as Au1 counts that element's sites, in the structure's order.", "The formation energy is relative to fcc Au, α-Ga and rhombohedral Bi.", "Our list of phases has no other structure of this formula, so none was compared."], "structure": {"cell": {"a": 6.196, "b": 6.782, "c": 6.779, "alpha": 79.55, "beta": 69.35, "gamma": 69.88}, "sites": [["Au", "1a", 0, 0, 0], ["Au", "1d", 0.5, 0, 0], ["Au", "2i", 0.0897, 0.1539, 0.3426], ["Au", "2i", 0.2631, 0.7172, 0.2511], ["Au", "2i", 0.3339, 0.1684, 0.6408], ["Au", "2i", 0.4279, 0.703, 0.8049], ["Ga", "1g", 0, 0.5, 0.5], ["Ga", "1h", 0.5, 0.5, 0.5], ["Bi", "1c", 0, 0.5, 0]], "relaxed_in": "r²SCAN", "before_relaxation": {"source": "a calculated one from the Alexandria database", "space_group": "P-1", "cell": {"a": 6.09, "b": 6.871, "c": 6.931, "alpha": 80.48, "beta": 70, "gamma": 70.21}, "sites": [["Au", "1a", 0, 0, 0], ["Au", "1d", 0.5, 0, 0], ["Au", "2i", 0.0769, 0.1558, 0.3429], ["Au", "2i", 0.2652, 0.7166, 0.2464], ["Au", "2i", 0.3323, 0.1667, 0.6417], ["Au", "2i", 0.4348, 0.7049, 0.8002], ["Ga", "1g", 0, 0.5, 0.5], ["Ga", "1h", 0.5, 0.5, 0.5], ["Bi", "1c", 0, 0.5, 0]]}}, "values": {"formation_energy_eV_per_atom": 0.001, "energy_above_hull_meV_per_atom": 75, "cohesive_energy_eV_per_atom": 3.24, "band_gap_eV": 0.0, "states_at_fermi_level_per_eV_per_atom": 0.31, "unenhanced_sommerfeld_coefficient_mJ_per_K2_per_mol_of_atoms": 0.73, "density_g_per_cm3": 15.42, "volume_Å3_per_atom": 19.21, "magnetic_order": "none", "formation_energy_with_spin_orbit_eV_per_atom": 0.009, "band_gap_with_spin_orbit_eV": 0.0, "states_at_fermi_level_with_spin_orbit_per_eV_per_atom": 0.31, "dimensions_of_bonding": 3, "is_polar": false, "nearest_neighbours_Å": {"Au–Ga": 2.52, "Au–Au": 2.77, "Au–Bi": 3.04}, "neighbours": {"Au1": "10 Au at 2.77 to 3.10 Å and 2 Bi at 3.39 Å", "Au2": "10 Au at 2.78 to 3.10 Å and 2 Bi at 3.72 Å [distorted icosahedron]", "Au3 and Au6": "1 Ga at 2.52 to 2.56 Å, 7 Au at 2.77 to 3.23 Å and 1 Bi at 3.04 to 3.17 Å", "Au4 and Au5": "2 Ga at 2.55 to 2.77 Å, 8 Au at 2.78 to 3.34 Å and 1 Bi at 3.24 to 3.50 Å", "Ga1": "6 Au (2 at 2.55, 2 at 2.56 and 2 at 2.77 Å), 2 Ga at 3.10 Å and 2 Bi at 3.39 Å [2 more Au at 3.35 Å]", "Ga2": "6 Au (2 at 2.52, 2 at 2.56 and 2 at 2.67 Å) and 2 Ga at 3.10 Å", "Bi": "12 Au at 3.04 to 3.72 Å and 4 Ga (2 at 3.39 and 2 at 3.70 Å)"}, "lowest_mixture_of_other_formulas": [{"formula": "Au", "share_of_atoms": 0.462}, {"formula": "Au3Ga2", "space_group": "Pnma", "share_of_atoms": 0.385, "formation_energy_eV_per_atom": -0.187, "structure_is_from": "Alexandria"}, {"formula": "AuBi", "space_group": "P6_3/mmc", "share_of_atoms": 0.154, "formation_energy_eV_per_atom": -0.012, "structure_is_from": "Alexandria"}], "energy_above_that_mixture_meV_per_atom": 75}, "notes_on_the_results": {"notes": ["No lower state came from starting with parallel spins."]}, "run_times": {"relaxation_and_ground_state": ["The learned potential PET-MAD, first guess at the structure, which DFT may not use (13 atoms): 12 s on 4 vCPUs (AMD EPYC).", "r²SCAN single point, 5 runs (13 atoms): from 11 s (48 k-points, spin-polarised) to 26 s (140 k-points, spin-polarised, light settings) on 16 vCPUs, summing to 85 s.", "r²SCAN relaxation, 2 runs (13 atoms): 38 s (150 k-points, 7 steps) and 58 s (378 k-points, 5 steps) on 16 vCPUs (Intel Xeon).", "r²SCAN single point with band energies (13 atoms, 210 k-points, bands at 466 k-points): 28 s on 16 vCPUs (AMD EPYC).", "r²SCAN single point with density of states (13 atoms, 80 k-points, 640-point k-mesh for the density of states): 19 s on 16 vCPUs (AMD EPYC).", "r²SCAN+SOC single point with density of states (13 atoms, 80 k-points, 640-point k-mesh for the density of states): 2.7 min on 16 vCPUs (Intel Xeon).", "Together these used 1.7 vCPU-hours."]}}